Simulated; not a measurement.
{"formula": "C12H24S4", "space_group": "P2_1", "property": "relaxed structure and formation energy", "method": {"name": "r²SCAN+rVV10", "program": "dft", "known_error": "On molecular and organic crystals with hydrogen in our tests, none with a Hubbard U, it put 14 formation energies 0.1 eV per atom below their measured enthalpies, and made volumes 5% too small, on average. Its competing phases and elements may have used any of our builds. Put on one zero, their energies agreed within 0.13 meV per atom in nine of ten, but about one magnetic run in fifty ended in another state."}, "notes": ["The hull is built from a list of measured and predicted phases of these elements, in the same method. Most of those were relaxed by a learned potential and then loosely by DFT, which in a few left the potential's cell as it was.", "The formation energy leaves out zero-point energy, which matters with so much hydrogen.", "The cohesive energy is relative to free atoms, and not to free molecules.", "An organic compound can lie far above the hull and still keep, since its bonds change only over high barriers.", "The groups are judged by their atoms' distances, and leave out bonds to metals.", "A label such as C1 counts that element's sites, in the structure's order.", "The formation energy is relative to graphite, H₂ molecules and orthorhombic S₈.", "Our list of phases has no other structure of this formula, so none was compared.", "In a crystal of molecules, the gap in r²SCAN+rVV10 was typically 35 to 45% narrower than by G₀W₀ in our tests."], "values": {"formation_energy_eV_per_atom": -0.126, "energy_above_hull_meV_per_atom": 67, "cohesive_energy_eV_per_atom": 4.15, "band_gap_eV": 4.41, "gap_is_direct": true, "least_direct_gap_eV": 4.41, "density_g_per_cm3": 1.33, "volume_Å3_per_atom": 9.24, "magnetic_order": "none", "covalent_groups_of_non_metals_per_formula_unit": {"C12H24S4": 1}, "dimensions_of_bonding": 0, "is_polar": true, "nearest_neighbours_Å": {"C–H": 1.09, "C–S": 1.81}, "neighbours": {"C1, C3, C4, C6, C7, C9, C10 and C12": "2 H at 1.09 to 1.10 Å (107 to 108° apart), 1 C at 1.52 to 1.53 Å and 1 S at 1.81 to 1.82 Å (C–C–S 109 to 116°)", "C2, C5, C8 and C11": "2 H at 1.09 to 1.10 Å (106 to 108° apart) and 2 C at 1.52 to 1.53 Å (C–C–C 109 to 112°)", "H1, H2, H3, H4, H5, H6, H7, H8, H9, H10, H11, H12, H13, H14, H15, H16, H17, H18, H19, H20, H21, H22, H23 and H24": "1 C at 1.09 to 1.10 Å", "S1, S2, S3 and S4": "2 C at 1.81 to 1.82 Å (100 to 102° apart)"}, "lowest_mixture_of_other_formulas": [{"formula": "CH4", "space_group": "I-43m", "share_of_atoms": 0.75, "formation_energy_eV_per_atom": -0.258, "structure_is_from": "the Materials Project"}, {"formula": "C", "share_of_atoms": 0.15}, {"formula": "S", "share_of_atoms": 0.1}], "energy_above_that_mixture_meV_per_atom": 67}, "structure": {"cell": {"a": 5.362, "b": 7.917, "c": 17.527, "beta": 96.63}, "sites": [["C", "2a", -0.0042, 0, 0.1895], ["C", "2a", 0.0384, 0.5124, 0.6189], ["C", "2a", 0.0321, 0.8062, 0.0808], ["C", "2a", 0.0599, 0.6638, 0.6729], ["C", "2a", 0.1719, 0.9354, 0.1338], ["C", "2a", 0.206, 0.0135, 0.4343], ["C", "2a", 0.2629, 0.6601, 0.4226], ["C", "2a", 0.3903, 0.4697, 0.1154], ["C", "2a", 0.387, 0.9186, 0.8271], ["C", "2a", 0.4568, 0.5393, 0.3109], ["C", "2a", 0.4586, 0.6858, 0.3673], ["C", "2a", 0.4601, 0.6163, 0.0662], ["H", "2a", -0.0351, 0.7034, 0.1146], ["H", "2a", 0.0159, 0.7812, 0.6414], ["H", "2a", 0.0563, 0.3959, 0.6527], ["H", "2a", 0.0657, 0.395, 0.7767], ["H", "2a", 0.0761, 0.6447, 0.3909], ["H", "2a", 0.1322, 0.3654, 0.9511], ["H", "2a", 0.1711, 0.5575, 0.8421], ["H", "2a", 0.1965, 0.5134, 0.5845], ["H", "2a", 0.2352, 0.0398, 0.0998], ["H", "2a", 0.2067, 0.1186, 0.4748], ["H", "2a", 0.2516, 0.6754, 0.7013], ["H", "2a", 0.2185, 0.9008, 0.8558], ["H", "2a", 0.2307, 0.5014, 0.1464], ["H", "2a", 0.2739, 0.53, 0.2765], ["H", "2a", 0.3032, 0.5449, 0.4563], ["H", "2a", 0.3326, 0.3606, 0.0791], ["H", "2a", 0.3375, 0.8787, 0.1664], ["H", "2a", 0.3652, 0.0324, 0.4015], ["H", "2a", 0.3559, 0.1989, 0.5998], ["H", "2a", 0.4105, 0.0731, 0.9737], ["H", "2a", 0.4222, 0.8034, 0.335], ["H", "2a", 0.4241, 0.7994, 0.7994], ["H", "2a", 0.443, 0.2127, 0.8971], ["H", "2a", 0.4941, 0.4199, 0.3416], ["S", "2a", 0.1524, 0.156, 0.2537], ["S", "2a", 0.2034, 0.7176, 0.0073], ["S", "2a", 0.2576, 0.8266, 0.4938], ["S", "2a", 0.302, 0.0741, 0.7522]], "relaxed_in": "r²SCAN+rVV10", "before_relaxation": {"source": "a measured one from the Crystallography Open Database", "space_group": "P2_1", "cell": {"a": 5.56, "b": 8.124, "c": 17.662, "beta": 96.11}, "sites": [["C", "2a", 0.007, 0, 0.1907], ["C", "2a", 0.028, 0.512, 0.6214], ["C", "2a", 0.051, 0.81, 0.0811], ["C", "2a", 0.052, 0.661, 0.6747], ["C", "2a", 0.167, 0.942, 0.1327], ["C", "2a", 0.208, 0.01, 0.4306], ["C", "2a", 0.259, 0.665, 0.4195], ["C", "2a", 0.392, 0.483, 0.1179], ["C", "2a", 0.397, 0.923, 0.8264], ["C", "2a", 0.444, 0.547, 0.3105], ["C", "2a", 0.46, 0.684, 0.3677], ["C", "2a", 0.463, 0.626, 0.0695], ["H", "2a", 0.0028, 0.7108, 0.117], ["H", "2a", 0.0142, 0.7711, 0.6414], ["H", "2a", 0.0367, 0.401, 0.6556], ["H", "2a", 0.0405, 0.3965, 0.7758], ["H", "2a", 0.0879, 0.6641, 0.3846], ["H", "2a", 0.1105, 0.363, 0.9485], ["H", "2a", 0.1548, 0.5534, 0.8387], ["H", "2a", 0.1761, 0.5128, 0.5866], ["H", "2a", 0.2102, 0.0454, 0.0983], ["H", "2a", 0.2095, 0.1164, 0.4675], ["H", "2a", 0.2357, 0.6657, 0.7019], ["H", "2a", 0.2442, 0.899, 0.8576], ["H", "2a", 0.247, 0.5231, 0.1499], ["H", "2a", 0.2708, 0.55, 0.2765], ["H", "2a", 0.2845, 0.5493, 0.4494], ["H", "2a", 0.3293, 0.383, 0.0809], ["H", "2a", 0.3317, 0.8928, 0.1624], ["H", "2a", 0.3551, 0.0192, 0.3956], ["H", "2a", 0.3665, 0.1792, 0.5985], ["H", "2a", 0.4087, 0.0804, 0.9672], ["H", "2a", 0.4404, 0.8003, 0.3383], ["H", "2a", 0.4501, 0.811, 0.7998], ["H", "2a", 0.4517, 0.2184, 0.8927], ["H", "2a", 0.4655, 0.4294, 0.3394], ["S", "2a", 0.1523, 0.1507, 0.2525], ["S", "2a", 0.2216, 0.7231, 0.0107], ["S", "2a", 0.2541, 0.8289, 0.4893], ["S", "2a", 0.3079, 0.0767, 0.7514]]}}, "measured": ["Measured at an unlisted temperature: a = 5.560 Å, b = 8.124 Å, c = 17.662 Å and β = 96.11° (Blake et al., Acta Crystallographica B, 1993; COD 2101000). The relaxed volume is 6.8% smaller. In the measured cell, the relaxed fractional coordinates put every atom but H within 0.12 Å of its measured place, and every H within 0.22 Å. A measured place of H is often rough, above all where it was found with X-rays, which hardly see H and put it too near the atom that it is bonded to."], "notes_on_the_results": {"notes": ["DFT reaches this structure both by itself and after a learned potential has taken the relaxation's first steps. No distortion of lower symmetry was looked for, except any that an order of spins or orbitals brings, so the crystal may be unstable against one.", "Its volume ends 7% smaller than in the measured structure from which it began. The calculation leaves out thermal and zero-point expansion.", "The strongest bonds, judged by their lengths, form separate C₁₂H₂₄S₄ groups, and the shortest contact between those is H–H at 2.10 Å. Between atoms other than H it is C–C at 3.40 Å.", "No moments survive from a start with parallel spins.", "The band gap is direct, at a point near k = (0.5, 0.46, −0.52). The valence bands are as high at the zone-boundary point k = (0.5, 0.5, 0), to within 0.01 eV. Here k is in the reciprocal axes of the conventional cell."]}, "run_times": {"relaxation_and_ground_state": ["The learned potential PET-MAD, first guess at the structure, which DFT may not use (80 atoms): 51 s on 4 vCPUs (AMD EPYC).", "r²SCAN+rVV10 single point, 2 runs (80 atoms, 12 k-points, spin-polarised): 13 s each on 16 vCPUs (AMD EPYC).", "r²SCAN+rVV10 relaxation, 4 runs (80 atoms): from 12 s (8 k-points, 7 steps) to 48 s (12 k-points, 10 steps) on 16 vCPUs, summing to 1.8 min.", "r²SCAN+rVV10 single point with band energies, 5 runs (80 atoms, 12 k-points): from 11 s (bands at 6 k-points) to 48 s (bands at 15 k-points) on 16 vCPUs, summing to 2.6 min.", "Together these used 80 vCPU-minutes."]}}